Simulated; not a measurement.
{"formula": "Fe3Co4", "space_group": "R-3m", "property": "magnetic ground state among collinear orders", "method": {"name": "r²SCAN", "program": "dft", "known_error": "On metals of V to Ni other than oxides and halides in our tests, it told rightly whether a magnet has a net moment or is an antiferromagnet in 82 of 96, made strong magnets' net moments 14% too large on average, and gave moments to 13 of 22 that have no magnetic order. Its competing phases and elements may have used any of our builds. Put on one zero, their energies agreed within 0.13 meV per atom in nine of ten, but about one magnetic run in fifty ended in another state."}, "notes": ["The moments are spins alone, and a site's is that within a sphere whose radius is about 0.4 of its atom's shortest bond.", "A label such as Fe1 counts that element's sites, in the structure's order.", "Moments that are too large can reverse the polarisation's sign, as they do in iron.", "r²SCAN puts the magnetic metals Cr, Fe and Co too low in energy beside many of their compounds, so one that has been made can seem unstable, most of all where that element is among its competing phases.", "In our tests r²SCAN made most magnetic metals' net moments too large, a few by over half. A weak moment can be several times too large, and even a large one may not be real."], "caution": "Some of these results are doubtful; see the notes after them.", "values": {"magnetic_order": "ferromagnetic", "kind_of_order_is_decided_in_this_method": true, "net_moment_μB_per_formula_unit": 15.97, "magnetisation_T": 2.35, "site_moments_μB": {"Fe1": 3.04, "Fe2": 2.97, "Co1": 1.99, "Co2": 1.93}, "spin_polarisation_at_fermi_level_percent": -44, "list_of_orders": [{"order": "parallel spins", "energy_meV_per_magnetic_atom": 0}, {"order": "spins opposed in none of the Co1–Fe1 pairs at 2.43 Å, none of the Co2–Fe2 pairs at 2.45 Å, none of the Co1–Fe2 pairs at 2.45 Å and all of the Co1–Co1 pairs at 2.46 Å", "energy_meV_per_magnetic_atom": 139}, {"order": "spins opposed in none of the Co1–Fe1 pairs at 2.43 Å, 1/4 of the Co2–Fe2 pairs at 2.45 Å, 1/3 of the Co1–Fe2 pairs at 2.45 Å and 1/3 of the Co1–Co1 pairs at 2.46 Å", "energy_meV_per_magnetic_atom": 253}, {"order": "spins opposed in all of the Co1–Fe1 pairs at 2.43 Å, none of the Co2–Fe2 pairs at 2.45 Å, all of the Co1–Fe2 pairs at 2.45 Å and none of the Co1–Co1 pairs at 2.46 Å", "energy_meV_per_magnetic_atom": 308}]}, "structure": {"cell": {"a": 4, "c": 17.171}, "sites": [["Fe", "3a", 0, 0, 0], ["Fe", "6c", 0, 0, 0.428], ["Co", "6c", 0, 0, 0.1418], ["Co", "6c", 0, 0, 0.2858]], "relaxed_in": "r²SCAN", "starting_structure": "a calculated one from the Alexandria database"}, "ground_state": {"method": "r²SCAN", "program": "dft", "energy_above_hull_meV_per_atom": 21}, "notes_on_the_results": {"notes": ["By their coarse meshes of k-points, the list's energies can be several meV off.", "The polarisation is averaged over about 0.1 eV, and is negative since it favours the minority spin.", "Another structure of this formula, one from Alexandria in space group I4/mmm, lies 21 meV per atom below the crystal.", "This is the lowest state found from 33 collinear starts. The list's distances and energies, per Fe or Co atom, are from rougher runs with fewer k-points, on the structure relaxed from parallel spins. With the two compared states relaxed and with the full k-points, the best other state lies 132 meV per Fe or Co atom higher. The list leaves out further states, from +261 up."]}}